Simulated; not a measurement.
{"formula": "ScNi", "space_group": "Pm-3m", "property": "relaxed structure and ground state", "method": {"name": "HSEsol", "program": "dft", "in_general": "The crystal is relaxed with density functional theory in a plane-wave PAW code, using HSEsol, a hybrid of PBEsol with a quarter of exact exchange at short range, with spin. DFT starts from a learned potential's guess (PET-MAD or PET-OMat) where that lies near the starting structure, and from the starting structure too where the guess goes far. A few collinear magnetic orders are tried wherever a moment survives, and the relaxation keeps the starting symmetry unless such an order lowers it. All this is at 0 K, for perfectly ordered crystals, without zero-point energy, spin–orbit coupling, a Hubbard U or long-range dispersion forces. Here r²SCAN relaxes each crystal first and searches its magnetic orders. HSEsol then relaxes it again on a coarser k-mesh, and its energy is corrected to the usual mesh by the change that r²SCAN shows between the two. In HSE06, where we tested it, that leaves an error of about 2 meV per atom in an insulator, and up to 20 in a metal. Where both functionals give a crystal no moments and a gap of over 0.15 eV, and r²SCAN shows that the coarser mesh displaces its structure, that is corrected in the same way.", "caveats": ["Elemental Ni's magnetic order and energy are in doubt, since its d orbitals have several states. In our tests in HSE06, a ferromagnet of lower symmetry lay 0.05 eV per atom below the cubic one that was compared.", "HSEsol keeps HSE06's screening length, which HSE06's authors chose partly by its agreement with 13 solids' measured band gaps."]}, "notes": ["HSEsol began from r²SCAN's result, and ran on a coarser k-mesh. Its energy is corrected to the usual mesh by the change that r²SCAN shows between the two, which in a metal leaves it uncertain by 5 to 20 meV per atom.", "Elemental Ni's magnetic order and energy are in doubt, since its d orbitals have several states. In our tests in HSE06, a ferromagnet of lower symmetry lay 0.05 eV per atom below the cubic one that was compared."], "values": {"volume_Å3_per_atom": 15.18, "density_g_per_cm3": 5.67, "formation_energy_eV_per_atom": -0.5, "band_gap_eV": 0.0, "magnetic_order": "none"}, "structure": {"cell": {"a": 3.12}, "sites": [["Sc", "1a", 0, 0, 0], ["Ni", "1b", 0.5, 0.5, 0.5]], "relaxed_in": "HSEsol", "starting_structure": "a measured one from the Crystallography Open Database", "before_relaxation": {"space_group": "Pm-3m", "cell": {"a": 3.171}, "sites": [["Sc", "1a", 0, 0, 0], ["Ni", "1b", 0.5, 0.5, 0.5]]}}, "measured": ["Measured at an unlisted temperature: a = 3.171 Å (Transactions of the Metallurgical Society of AIME 224, 1082, 1962; COD 1523178). The relaxed volume is 4.8% smaller."], "notes_on_the_results": {"notes": ["Relaxed ScNi: space group Pm-3m, 2 atoms in the primitive cell, 15.18 Å³ per atom, 5.67 g/cm³", "Neighbours: Sc has 8 Ni at 2.70 Å and 6 Sc at 3.12 Å. Ni has 8 Sc at 2.70 Å and 6 Ni at 3.12 Å.", "Formation energy: −0.500 eV per atom, from hcp Sc (space group P6_3/mmc, ferromagnetic in the lowest state that our search found in HSEsol, unlike the real metal) and ferromagnetic fcc Ni (space group Fm-3m).", "Magnetism: no moments. No lower state with moments came from a search in r²SCAN, or from a start with high spins in HSEsol.", "r²SCAN had relaxed the crystal to 15.57 Å³ per atom.", "Band gap (HSEsol): none, so it is a metal."]}, "run_times": {"this_calculation": ["r²SCAN single point, 11 runs: from 1 s (2 atoms, 2,048 k-points, light settings) to 31 s (4 atoms, 1,024 k-points, spin-polarised, light settings) on 4 vCPUs, summing to 1.7 min.", "r²SCAN relaxation, 3 runs (2 atoms, 4 steps): from 14 s to 54 s (both of those: 2,916 k-points, spin-polarised) on 4 vCPUs, summing to 89 s.", "HSEsol single point, 3 runs (2 atoms, 1,372 k-points): from 18 s to 52 s (spin-polarised) on 16 vCPUs (AMD EPYC), summing to 1.9 min.", "HSEsol relaxation (2 atoms, 1,372 k-points, 4 steps): 93 s on 16 vCPUs (AMD EPYC).", "Together these used 68 vCPU-minutes."]}}